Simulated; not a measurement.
{"formula": "K2Br3F6", "space_group": "C2/c", "property": "plasma frequency and Fermi velocity", "method": {"name": "r²SCAN", "program": "The DFT code and BoltzTraP2 26.3.1", "known_error": "In our tests on 28 metals, its plasma frequencies missed the measured ones by 13% in the median and were mostly too high, most of all in the magnets Fe and FeSn, at 1.7 and 2.6 times the measured."}, "notes": ["BoltzTraP2 interpolated the bands from 2207 irreducible k-points. The sums over the Fermi surface are at 300 K, without spin–orbit coupling. The plasma frequency is Drude's, unscreened. All electrons are taken to have one mean free path λ, which isn't calculated. Correlations that make electrons heavier are left out."], "caution": "Some of these results are doubtful; see the notes after them.", "structure": {"cell": {"a": 9.563, "b": 7.99, "c": 13.88, "beta": 106.09}, "sites": [["K", "8f", 0.0361, 0.2505, 0.4881], ["Br", "4e", 0, 0.5402, 0.25], ["Br", "8f", 0.1683, 0.0528, 0.2571], ["F", "8f", 0.0487, 0.4619, 0.895], ["F", "8f", 0.1113, -0.0037, 0.1159], ["F", "8f", 0.2211, 0.1126, 0.3976]], "relaxed_in": "r²SCAN", "starting_structure": "a calculated one from the Alexandria database"}, "values": {"plasma_frequency_eV": 2.13, "rms_fermi_velocity_1e5_m_per_s": 4.75, "resistivity_times_mean_free_path_1e-16_ohm_m2": 51.6, "lowest_plasma_frequency_eV": 0.02, "highest_plasma_frequency_eV": 3.68, "resistivity_times_mean_free_path_along_best_axis_1e-16_ohm_m2": 17.2, "resistivity_times_mean_free_path_along_worst_axis_1e-16_ohm_m2": null}, "ground_state": {"method": "r²SCAN", "program": "dft", "energy_above_hull_meV_per_atom": 63, "magnetic_order": "none"}, "notes_on_the_results": {"notes": ["The plasma frequency is 3.68 eV along a, 0.10 along b and 0.02 normal to the ab plane, with a root mean square of 2.13. On their own k-mesh, these sums have 0.18 states per eV and atom at the Fermi level.", "The resistivity times λ is 17.2 × 10⁻¹⁶ Ω m² along a, 23000 along b and over 100000 normal to the ab plane, with a harmonic mean of 51.6. A product of over 999 isn't given as a value, since it is only rough, and the k-mesh's noise can make it far too low.", "A plasma frequency under 0.2 eV may be mostly the k-mesh's noise.", "Its free electrons move almost only along one direction. Such a metal often opens a gap by a Peierls distortion, which needs a larger cell or less symmetry than the relaxation allows.", "The remaining notes are on the crystal's structure and ground state.", "The ground state's Fermi level lies about 0.3 eV below a gap of about 2.3 eV, with 2 holes between them for every 22 atoms.", "In our runs, under 1% of the halogen-rich crystals that began from a measured structure were metals without moments. So the real crystal may distort, split its valences or take moments, and have a gap, though HSE06 seldom opened one in such a metal's own structure."]}, "run_times": {"this_property": ["r²SCAN single point with band energies, 11 runs (22 atoms, 120 k-points): from 24 s (bands at 44 k-points) to 1.8 min (bands at 320 k-points) on 16 vCPUs (Intel Xeon), summing to 12 min.", "BoltzTraP2, band interpolation and Boltzmann transport, 5 runs (22 atoms, 2 bands): from 2 s (321 irreducible k-points) to 23 s (2,207 irreducible k-points) on 4 vCPUs, summing to 35 s.", "Together these used 3.2 vCPU-hours."]}}